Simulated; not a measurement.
{"formula": "GaAl3P4", "space_group": "P-43m", "property": "point defect", "of": {"defect": "Mg on Ga's site"}, "method": {"name": "HSE06 supercell at one k-point, with the atoms relaxed from where r²SCAN left them after a search in PBEsol, and corrected for its size, with r²SCAN's changes of energy in a larger supercell of 96 atoms", "program": "VASP 6.6.1, with our DFT code for the band gap and the permittivities, and pydefect 0.10.1 for the correction", "known_error": "Only two deep acceptors' levels were checked, which were 0.06 and 0.13 eV deeper than measured; those tests had no larger supercell and no relaxation in the hybrid."}, "notes": ["Only the nearest neighbours are listed, so longer bonds may be left out.", "A shallow level's depth isn't the hybrid's own, since the model takes its mass and permittivity from the study in r²SCAN.", "The remaining notes are on the crystal's structure and ground state.", "The gap in r²SCAN is typically 20 to 30% too narrow, by our tests."], "structure": {"cell": {"a": 5.474}, "sites": [["Ga", "1a", 0, 0, 0], ["Al", "3c", 0, 0.5, 0.5], ["P", "4e", 0.2502, 0.2502, 0.2502]], "relaxed_in": "r²SCAN", "starting_structure": "an ordered model of a disordered alloy, made by putting other elements into a structure from the Materials Project or the Crystallography Open Database and relaxing it with the learned potential PET-OMat"}, "values": {"host_band_gap_eV": 2.31, "stable_charges": [0, -1], "transition_levels": [{"charges": "0/-1", "above_valence_band_eV": 0.12, "below_conduction_band_eV": 2.19, "kind": "shallow acceptor"}]}, "ground_state": {"method": "r²SCAN", "program": "our DFT code", "energy_above_hull_meV_per_atom": 3, "magnetic_order": "none"}, "notes_on_the_results": {"notes": ["Charges from +3 to −1 were calculated, in a supercell of 48 atoms whose images lie 9.5 Å apart. There, at one mean-value k-point, away from Γ, VASP relaxed 13 defect structures with PBEsol, and then, with r²SCAN, the best at each charge that the defect held. A relaxation stops, often at its first step in the second functional, once it is predicted to gain under 4 meV more in the first or 8 meV in the second, and that gain is counted. One that runs out of steps may have up to 50 meV left. The size correction (after Kumagai and Oba) uses a static permittivity of 10.0.", "VASP then relaxed the perfect cell and four of the defect's structures in HSE06, on the same lattice. The perfect cell's atoms hardly moved. The valence-band top is the perfect cell's highest level, moved by r²SCAN's step from its k-point to the true top, and the gap of 2.3 eV is HSE06's by our DFT code.", "With r²SCAN, VASP also relaxed the states that are stable or nearly so in a larger supercell, of 96 atoms whose images lie 13.4 Å apart, and corrected them likewise. That changed their energies by +0.02 eV at −1. HSE06 wasn't run in that cell, and its energies at those charges are given the same changes.", "As the Fermi level rises through the gap, the defect's charge goes from 0 to −1. (0/−1) is shallow: no deeper state of its hole was found, and a hydrogen-like model with a calculated band mass of 0.87 free-electron masses binds it by roughly 0.12 eV. No positive state was found to be stable in the gap (though the crossing (+1/−1) lies only 0.46 eV inside the valence band).", "Counting from the valence-band top, the study from r²SCAN's energies, in the same gap, has (0/−1) shallow, about 0.12 eV from the valence-band top by a hydrogen-like model.", "At a charge of −1, it has 4 P at 2.47 Å, where Ga had 4 P at 2.37 Å.", "The defect's own relaxation in HSE06 gained 0.04 eV at +2, 0.01 eV at +1, 0.02 eV at 0 and 0.00 eV at −1."]}, "run_times": {"this_property": ["Our DFT code, r²SCAN single point (8 atoms, 54 k-points): 3 s on 4 vCPUs (AMD EPYC 9R45).", "Our DFT code, HSE06 single point with band energies (8 atoms, 54 k-points, bands at 1 k-point): 11 s on 16 vCPUs (AMD EPYC).", "Our DFT code, r²SCAN single point with band energies (8 atoms, 108 k-points, bands at 4 k-points): 4 s on 4 vCPUs (AMD EPYC).", "Our DFT code, r²SCAN DFPT Γ-point phonons, permittivity and Born charges with their ground state (8 atoms, 5×5×5 k-mesh, 5×5×5 k-mesh for the density and further k-points of its own for the field's response): 39 s on 4 vCPUs (Intel Xeon 6975P-C).", "pydefect, finite-size charge corrections, 17 runs: 2 s each on 4 vCPUs (AMD EPYC), summing to 34 s.", "Its runs, timed or not, include those on the perfect crystal, and the semilocal search for the defect's structures."]}}